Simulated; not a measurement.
{"formula": "BaScIO6", "space_group": "P312", "property": "spin–orbit splittings at the band edges", "method": {"name": "r²SCAN with spin–orbit coupling", "program": "dft", "known_error": "In our tests on 11 semiconductors with no atom heavier than tellurium, r²SCAN's split-off energies were typically 5% under the measured ones (in Carrier and Wei, arXiv:cond-mat/0403409), while its gaps are usually too narrow, and its spin splittings have had only one test against measurement (Sakano et al., arXiv:1205.3005)."}, "notes": ["The bands, and so the gap, were made self-consistent with spin–orbit coupling, with no atom moved.", "The remaining notes are on the crystal's structure and ground state.", "The gap in r²SCAN is typically 20 to 30% too narrow, by our tests."], "structure": {"cell": {"a": 5.383, "c": 5.669}, "sites": [["Ba", "1a", 0, 0, 0], ["Sc", "1d", "1/3", "2/3", 0.5], ["I", "1f", "2/3", "1/3", 0.5], ["O", "6l", 0.3979, 0.031, 0.6908]], "relaxed_in": "r²SCAN", "starting_structure": "a calculated one, made by putting other elements into a structure from the Materials Project or the Crystallography Open Database and relaxing it with the learned potential PET-OMat"}, "values": {"r²SCAN_gap_without_the_coupling_eV": 3.18, "r²SCAN_gap_with_the_coupling_eV": 3.18, "valence_top_at": "Γ", "conduction_bottom_at": "Γ", "valence_spin_splitting_meV": 0, "valence_spin_splitting_coefficient_α_eV_Å": "under 0.05", "conduction_spin_splitting_meV": 0, "conduction_spin_splitting_coefficient_α_eV_Å": "under 0.05"}, "ground_state": {"method": "r²SCAN", "program": "dft", "energy_above_hull_meV_per_atom": 0, "magnetic_order": "none"}, "notes_on_the_results": {"notes": ["Without the coupling, the valence edge at Γ has three levels within 204 meV. With it, the second pair of levels there lies 192 meV lower than the first, and the third 226 meV lower. The closest fit to one threefold level has a split-off energy of 48 meV. That doesn't count as a value, since unrelated levels can fit so small an energy by chance.", "Without the coupling, the conduction edge isn't a threefold level that lies clear of the other bands, so it gets no split-off energy.", "Spins at the valence edge: the band's two branches lie within 1 meV of each other. Near Γ they have no splitting that is linear in k, or one with a coefficient under 0.05 eV Å. The fit gives about 0.035, which is too small to be resolved here.", "Spins at the conduction edge: the band's two branches lie within 1 meV of each other. Near Γ they have no splitting that is linear in k, or one with a coefficient under 0.05 eV Å."]}, "run_times": {"this_property": ["r²SCAN+SOC single point with band energies (9 atoms, 81 k-points, with a search for the band edges over many further k-points): 20 s on 16 vCPUs (Intel Xeon)."]}}